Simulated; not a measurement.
{"material": "amorphous W₉₀Si₁₀", "nominal_atomic_percent": {"Si": 10.0, "W": 90.0}, "how_its_cells_were_made": "The learned potential PET-MAD-S 1.6 cooled 6 melts of about 100 atoms (starting temperature 3400 to 3800 K) at 37 to 42 K/ps, with its pressure corrected to DFT's, to 45% of their starting temperature, and then to 300 K in a few ps. VASP, in r²SCAN at one k-point, without spin, then relaxed each glass's atoms and volume at 0 K. So fast a quench leaves more disorder than a real glass has, and the composition may really crystallise or unmix.", "cell": "Number 3 of 6. One cell's values scatter about the glass's.", "atoms_in_the_cell": {"Si": 10, "W": 90}, "structure": {"method": "A learned potential's quench, relaxed in r²SCAN by VASP.", "cubic_cell_side_angstrom": 11.702, "positions_angstrom": {"Si": [[11.06, 4.17, 9.02], [2.4, 0.28, 8.83], [9.22, 9.76, 4.79], [2.22, 0.95, 1.87], [9.39, 6.93, 7.03], [9.53, 11.64, 1.38], [7.99, 9.61, 7.57], [9.97, 5.83, 10.91], [1.4, 5.21, 3.13], [5.37, 9.05, 8.57]], "W": [[11.29, 10.51, 11.58], [6.51, 6.46, 2.97], [5.7, 8.62, 0.92], [9.34, 0.08, 6.22], [8.64, 5.11, 8.78], [0.52, 9.62, 9.32], [9.99, 1.99, 8.36], [0.1, 0.21, 7.23], [9.46, 6.7, 1.69], [3.89, 4.98, 3.4], [10.41, 9.43, 2.4], [5.83, 1.05, 3.44], [9.79, 10.82, 8.96], [4.12, 6.66, 7.87], [0.07, 6.64, 5.59], [2.17, 10.48, 6.68], [3.88, 10.61, 2.11], [11.55, 7.78, 0.03], [2.83, 3.57, 1.23], [8.04, 2.79, 6.89], [11.31, 6.71, 8.77], [0.94, 4.6, 10.76], [4.78, 11.43, 7.83], [1.55, 5.36, 7.7], [3.04, 9.37, 9.05], [3.75, 7.56, 2.57], [5.74, 3.55, 2.18], [4.19, 11.37, 4.98], [7.53, 7.09, 11.25], [1.31, 2.77, 8.12], [7.46, 0.42, 8.18], [4.75, 7.48, 10.42], [7.28, 8.21, 5.49], [5.25, 3.25, 11.33], [2.03, 7.06, 9.88], [4.97, 5.77, 0.74], [5.31, 6.48, 5.39], [7.83, 4.57, 0.33], [8.33, 4.56, 2.93], [9.26, 8.13, 9.46], [6.05, 3.87, 4.73], [7.88, 8.68, 2.59], [2.28, 6.12, 0.8], [10.5, 4.49, 6.67], [7.43, 2.88, 9.62], [0.31, 1.98, 0.54], [11.03, 2.21, 5.46], [8.84, 0.59, 10.81], [10.66, 9.09, 7.07], [1.42, 3.88, 5.36], [4.47, 8.89, 6.35], [8.04, 5.4, 5.63], [5.58, 1.73, 6.19], [4.59, 1.16, 0.99], [2.32, 8.72, 0.22], [2.74, 1.44, 6.45], [2.66, 9.09, 4.39], [6.01, 0.82, 10.37], [6.02, 5.22, 9.87], [4.57, 10.46, 10.9], [8.39, 2.3, 4.4], [10.67, 4.75, 3.97], [4.41, 2.29, 8.62], [0.09, 9.61, 4.8], [7.53, 1.93, 0.99], [8.09, 11.52, 3.37], [5.55, 9.33, 3.73], [2.07, 11.3, 11.37], [6.91, 7.21, 8.11], [9.95, 2.36, 2.26], [3.42, 4.62, 9.64], [0.43, 7.42, 2.74], [10.76, 0.19, 3.7], [1.23, 10.1, 2.25], [0.79, 2.69, 3.04], [6.79, 10.91, 5.66], [8.89, 9.36, 0.07], [3.72, 4.11, 6.45], [9.86, 3.1, 10.94], [9.59, 7.37, 4.27], [1.65, 8.0, 7.19], [1.63, 0.22, 4.3], [2.65, 6.52, 5.2], [2.68, 2.11, 10.68], [11.28, 4.77, 1.32], [6.74, 11.07, 1.06], [7.08, 9.88, 10.01], [3.56, 2.3, 3.82], [0.09, 0.97, 9.87], [6.05, 4.49, 7.39]]}}, "density": {"method": "The volume that VASP's r²SCAN gave after the learned potential's quench.", "known_error": "Against 31 measured amorphous metals it was 3% high on average, and its root-mean-square error in a change was 9%.", "g_per_cm3": 17.4}, "resistivity": {"method": "Calculated by the Kubo–Greenwood formula, in r²SCAN without spin, by our plane-wave PAW DFT code, at 500 eV on a shifted 3×3×3 mesh. The formula's delta function is broadened to a half-width of 0.1 eV at 1/e of its height. The conductivity is averaged over the axes. The structure is VASP's relaxed one, with no thermal motion, so the temperature enters only by the Fermi function. Spin–orbit coupling, localisation beyond the cell, and a real sample's impurities, voids and surfaces are left out.", "known_error": "It narrowly missed our bar on 93 measured amorphous metals with under 40% of Mn, Fe and Co. It was about 10% low on average, and the root-mean-square error of the logarithm was 26% (32% among films), against 53% for one constant. By a split made afterwards, the 71 that are based on transition metals give 21% against 28%, with 83% of clearly different pairs in the right order, where our bar is 85%. All ten that measure over 300 µΩ cm came out at 0.4 to 0.7 of that. Only one of the 93 held nitrogen, and none was a boride or phosphide of an early transition metal.", "cautions": ["Some of these results are doubtful; see the notes after them."], "at_300_k_microohm_cm": 160.0, "at_other_broadenings_microohm_cm": {"0.05 eV": 164.0, "0.2 eV": 151.0, "0.4 eV": 145.0}, "notes_on_the_results": {"cautions": ["In this cell, the program found no broadening at which the conductivity is level at 300 K.", "Among the checked alloys that were calculated at 100 to 200 µΩ cm, one constant did as well as this method (22%), so a small difference from another such alloy may not be real."]}}, "density_of_states": {"method": "Our sums over the same levels, in r²SCAN without spin, by our plane-wave PAW DFT code, each broadened by exp(−x²/s²) with s = 0.15 eV, and counting both spins.", "known_error": "It wasn't checked against measurements. A measured Sommerfeld coefficient is larger than the bare one, by the electrons' coupling to vibrations and spins.", "at_the_fermi_level_per_ev_and_atom": 0.59}, "run_times": ["r²SCAN ground state and Kubo–Greenwood sums in our DFT code (100 atoms): 319 s on 16 vCPUs (AMD EPYC)."]}